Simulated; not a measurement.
{"formula": "LaZnBiO", "space_group": "P4/nmm", "property": "band gap under pressure", "method": {"name": "r²SCAN, from cells of slightly less and more volume with the shape and atoms relaxed, at 0 K", "program": "dft", "known_error": "In our tests of r²SCAN on nine mostly stiff crystals without moments, the gap's dE/d ln V was on average 1.0 eV from the measured one and its dE/dP 7 meV per GPa, though a soft crystal's error per GPa can be many times that."}, "notes": ["The remaining notes are on the crystal's structure and ground state.", "Without spin–orbit coupling, the gap in r²SCAN of a compound of Pb, Bi or Po can be far wider than the real one, as it is in PbTe and Bi₂Te₃.", "With spin–orbit coupling a gap in r²SCAN is usually too narrow, so it needn't be nearer the real one than the gap without."], "caution": "Some of these results are doubtful; see the notes after them.", "values": {"gap_slope_with_pressure_meV_per_GPa": -1.2, "gap_slope_with_log_volume_eV": 0.07, "least_direct_gap_slope_with_log_volume_eV": 0.07, "hydrostatic_bulk_modulus_GPa": 59.0}, "structure": {"origin_choice": 2, "cell": {"a": 4.274, "c": 9.781}, "sites": [["La", "2c", 0.25, 0.25, 0.3839], ["Zn", "2a", 0.75, 0.25, 0], ["Bi", "2c", 0.25, 0.25, 0.8168], ["O", "2b", 0.75, 0.25, 0.5]], "relaxed_in": "r²SCAN", "starting_structure": "a calculated one from the Alexandria database"}, "ground_state": {"method": "r²SCAN", "program": "dft", "energy_above_hull_meV_per_atom": 7, "band_gap_eV": 0.21, "band_gap_with_spin_orbit_eV": 0.0, "magnetic_order": "none"}, "notes_on_the_results": {"notes": ["With 1% less and more volume (steps of 0.01 in ln V), and the shape and atoms relaxed, the pressure changes by +0.60 and −0.58 GPa, which is a bulk modulus of 59.0 GPa. Each 1% of volume changes a by 0.23% and c by 0.54%.", "The r²SCAN gap changes by −1 meV when squeezed and by 0 meV when stretched, so dE/d ln V is 0.07 eV and dE/dP is −1.2 meV per GPa.", "The gap stays direct, so the least direct gap has nearly the same slope.", "A slope of under 1 eV in the volume is within the method's error, so even its sign is unsure.", "Spin–orbit coupling closes the gap in r²SCAN, so these values, which leave it out, may be far off."]}, "run_times": {"this_property": ["r²SCAN relaxation in a fixed cell, 5 runs (8 atoms, 216 k-points): from 12 s (1 step) to 23 s (4 steps) on 4 vCPUs (AMD EPYC), summing to 88 s.", "r²SCAN single point with band energies, 3 runs (8 atoms, 128 k-points): from 15 s to 17 s (both of those: bands at 91 k-points) on 4 vCPUs (AMD EPYC), summing to 47 s.", "Together these used 9.0 vCPU-minutes."]}}